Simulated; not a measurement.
{"formula": "ScTaFe4", "space_group": "F-43m", "property": "band gap", "method": {"name": "HSE06, without phonons or spin–orbit coupling", "program": "dft", "known_error": "In our tests HSE06 closed several narrow gaps, of up to 0.3 eV, and an optical one of 0.75 eV. A zero can also be false where the real crystal has a lower symmetry."}, "notes": ["The remaining notes are on the crystal's structure and ground state.", "r²SCAN puts the magnetic metals Cr, Fe and Co too low in energy beside many of their compounds, so one that has been made can seem unstable, most of all where that element is among its competing phases.", "The magnetic orders were compared without spin–orbit coupling, which is strong on Ta, and can change which is lowest.", "r²SCAN can give a metal moments that are too large, or that the real one lacks, and can choose the wrong order."], "values": {"band_gap_eV": 0.0}, "structure": {"cell": {"a": 6.941}, "sites": [["Sc", "4a", 0, 0, 0], ["Ta", "4c", 0.25, 0.25, 0.25], ["Fe", "16e", 0.625, 0.625, 0.625]], "relaxed_in": "r²SCAN", "starting_structure": "a calculated one from the Alexandria database"}, "ground_state": {"method": "r²SCAN", "program": "dft", "energy_above_hull_meV_per_atom": 10, "band_gap_eV": 0.0, "band_gap_with_spin_orbit_eV": 0.0, "magnetic_order": "ferrimagnetic"}, "notes_on_the_results": {"notes": ["Neither spin has a gap at the Fermi level in HSE06."]}, "run_times": {"this_property": ["HSE06 single point with band energies (6 atoms, 6×6×6 k-mesh, bands at 5 k-points, spin-polarised): 2.1 min on 16 vCPUs (AMD EPYC).", "HSE06 single point (6 atoms, 6×6×6 k-mesh, spin-polarised): 37 s on 16 vCPUs (AMD EPYC).", "Together these used 44 vCPU-minutes."]}}